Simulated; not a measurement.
{"formula": "SrWO4", "space_group": "I4_1/a", "property": "the optical frequencies, with the atoms that move in each", "method": {"name": "lattice dynamics at Γ, starting from the crystal as relaxed in vdW-DF-cx", "program": "VASP 6.6.1", "run_in": "vdW-DF-cx", "as_run": ["VASP calculated the vibrations at Γ from displacements in vdW-DF-cx, for the relaxed crystal."], "in_general": "The harmonic frequencies at the zone centre of the primitive cell are calculated in the ground state's own method and magnetic order, for a metal or an insulator. They leave out the longitudinal shift, anharmonicity and the rest of the zone, so they can't show that a crystal is stable. Against 15 or more crystals' measurements, r²SCAN's and HSE06's highest frequency was typically 2 or 3% off, more if soft. Our DFT code gives the force constants, or VASP the forces on displaced atoms, from which our own scripts take them. The scripts impose the crystal's symmetry and the acoustic sum rule, and find the modes."}, "notes": ["VASP calculated the vibrations at Γ from displacements in vdW-DF-cx, for the relaxed crystal."], "values": {"lowest_optical_vibration_at_Γ_in_cm⁻¹": 70, "highest_vibration_at_Γ_without_the_longitudinal_shift_in_cm⁻¹": 913}, "structure": {"origin_choice": 2, "cell": {"a": 5.417, "c": 11.896}, "sites": [["Sr", "4a", 0, 0.25, 0.125], ["W", "4b", 0, 0.25, 0.625], ["O", "16f", 0.1435, 0.0138, 0.7083]], "relaxed_in": "vdW-DF-cx", "starting_structure": "a calculated one from the Materials Project"}, "notes_on_the_results": {"notes": ["Optical vibrations at Γ in cm⁻¹, each with the element that has the largest share of its kinetic energy: 70 (80% W), 100 (×2, 66% W), 128 (×2, 83% O), 132 (×2, 80% Sr), 141 (69% Sr), 151 (×2, 56% Sr), 163 (93% Sr), 193 (100% O), 235 (100% O), 239 (×2, 91% O), 240 (90% O), 298 (×2, 91% O), 327 (100% O), 328 (99% O), 361 (97% O), 370 (×2, 96% O), 399 (98% O), 404 (100% O), 789 (90% O), 793 (×2, 88% O), 797 (×2, 88% O), 827 (88% O), 910 (100% O), 913 (100% O). In a polar crystal these are the transverse frequencies.", "Each element's frequency in cm⁻¹, if one of its atoms moved in every primitive cell, all in step, with the other atoms held, as a root mean square over sites and directions: Sr 138, W 297 and O 517. The root mean square of all the frequencies at Γ, with the three acoustic ones as zero, is 443 cm⁻¹."]}, "run_times": {"this_calculation": ["VASP, vdW-DF-cx forces in one displaced cell for Γ phonons, 10 runs (12 atoms, 75 k-points): 2.6 to 4.4 min each on 16 vCPUs (AMD EPYC), summing to 36 min."]}}